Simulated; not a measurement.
{"formula": "In3AlAs4", "space_group": "P-43m", "property": "point defect", "of": {"defect": "Al vacancy"}, "method": {"name": "r²SCAN+rVV10 supercell at one k-point, searched from several starting structures in PBEsol, corrected for its size, and set against HSE06's band edges", "program": "VASP 6.6.1, with our DFT code for the band edges and the permittivity, and pydefect 0.10.1 for the correction", "known_error": "This sort of defect wasn't checked systematically, but donors' levels deeper than 0.1 eV were 0.4 eV from measured ones on average, and anion vacancies' 0.6 eV; formation energies were 0.5 eV off for Schottky and Frenkel pairs, nearly all in halides, and a like calculation of neutral oxygen vacancies was 0.8 eV off."}, "notes": ["Charges from +3 to −3 were calculated, in a supercell of 48 atoms whose images lie 10.3 Å apart. There, at one mean-value k-point, away from Γ, VASP relaxed 38 defect structures with PBEsol, and then, with r²SCAN+rVV10, the best at each charge that the defect held. A relaxation stops, often at its first step in the second functional, once it is predicted to gain under 4 meV more in the first or 8 meV in the second, and that gain is counted. One that runs out of steps may have up to 50 meV left. The size correction (after Kumagai and Oba) uses a static permittivity of 13.6."], "caution": "Some of these results are doubtful; see the notes after them.", "values": {"host_band_gap_eV": 1.03, "growth_for_these_energies": {"favours_the_defect": "most", "chemical_potentials_from_elements_at_0_K_eV": {"Al": -1.22}, "in_equilibrium_with": ["the phases into which the crystal would decompose, in its place", "elemental As", "solid InAs from the Materials Project", "solid InAlAs₂ from Alexandria"]}, "opposite_growth": {"chemical_potentials_from_elements_at_0_K_eV": {"Al": -0.5}, "in_equilibrium_with": ["the phases into which the crystal would decompose, in its place", "elemental In", "solid InAs from the Materials Project", "solid InAlAs₂ from Alexandria"], "adds_to_formation_energy_eV": 0.72}}, "structure": {"cell": {"a": 5.972}, "sites": [["In", "3c", 0, 0.5, 0.5], ["Al", "1a", 0, 0, 0], ["As", "4e", 0.2391, 0.2391, 0.2391]], "relaxed_in": "r²SCAN+rVV10", "starting_structure": "an ordered model of a disordered alloy, made by putting other elements into a structure from the Materials Project or the Crystallography Open Database and relaxing it with the learned potential PET-OMat"}, "ground_state": {"method": "r²SCAN+rVV10", "program": "our DFT code", "energy_above_hull_meV_per_atom": 8, "magnetic_order": "none"}, "notes_on_the_results": {"notes": ["Aligned by the mean electrostatic potential, HSE06's valence-band top lies 0.16 eV below r²SCAN+rVV10's, and its conduction-band bottom 0.13 eV above r²SCAN+rVV10's, whose gap is 0.74 eV with the supercell's settings. Unless it is said below, a deep level stays put while those edges move, so its depth changes by that edge's shift.", "With r²SCAN+rVV10, VASP also ran the states that are stable or nearly so in a larger supercell, of 96 atoms whose images lie 14.6 Å apart, but at a charge of +2, a carrier that was held in the first cell didn't stay localised there. So they all keep the first cell's energies, of which that state's is less sure than usual.", "The level (+3/+1) takes more than one electron at once (negative U), and there the charge +2 lies 0.32 eV higher. The level (+1/−3) takes more than one electron at once (negative U), and there the charge 0 lies 0.15 eV higher, −1 lies 0.40 eV higher and −2 lies 0.22 eV higher.", "At a charge of −3, its 4 nearest As (at first 2.47 Å away) move about 0.3 Å inwards. At a charge of +1, one As atom nearby moves 2.4 Å, into the empty site, and then has 3 As at 2.50 Å. At a charge of +3, one As atom nearby moves 2.3 Å, into the empty site, and then has 3 As at 2.49 Å.", "At a charge of −1 it or the atoms near it can rearrange, but the best such structure that was found misses being stable by 0.40 eV where it comes nearest: one As atom nearby moves 2.3 Å, into the empty site, and then has 3 As at 2.49 to 2.55 Å.", "These energies put the crystal 8 meV per atom above its competing phases of other formulas, which is within the functional's error, so it is taken as level with them, which narrows the chemical potentials' range or fixes them.", "At a charge of −2 the defect can capture an electron from the conduction-band bottom, which frees 0.54 eV. The atoms then move, by 2.8 amu^½ Å in mass-weighted distance, and give 0.13 eV to phonons, so the emission peaks at 0.41 eV. Of that relaxation, 0.04 eV is the correction for the cell's size, mostly for the ions' polarisation beyond it. The motion and its forces are only those within the cell. By the forces that set off that motion, the phonons' mean energy is 18 meV, and so the Huang–Rhys factor is 6.9. That makes the band 0.11 eV wide at half its height in the cold, and 0.19 eV at 300 K. The two states' parabolas cross 0.33 eV up, which is the classical barrier to capture without light. Any error in HSE06's gap passes into these energies. This capture is at the level (−2/−3), 0.50 eV above the valence-band top and 0.54 eV below the conduction-band bottom. That isn't among the levels above, since the state at a charge of −2 misses being stable by 0.22 eV where it comes nearest. In that state, with one unpaired electron and 46% of the atoms' spin on two As, its 4 nearest As (at first 2.47 Å away) move about 0.2 Å inwards. Stiff modes rule the phonons' mean energy, so the Huang–Rhys factor is a lower bound. In our tests in GaN, this method's emission peaks were 0.15 to 0.9 eV too low.", "At a charge of −1 or above, the vacancy's holes can bond the anions around it in many ways. So further starting structures brought those anions together, or moved one towards the empty site. The most promising new structures, if any, were also relaxed in r²SCAN+rVV10, and count where it finds them clearly lower. A still lower one isn't ruled out. That near the valence-band top, and at so high a charge, (+3/+1) may not lie in the gap at all, given the error of the correction for the cell's size.", "The size correction reaches 1.6 eV, so the energy at a charge of −3 is less sure. The level (+3/+1) lies inside r²SCAN's own valence band, and would leave the gap if it moved with that edge to HSE06's. At a charge of +1 and +3 it has in effect become As on Al's site beside a vacancy of As. No barrier to that change was calculated, so a plain vacancy may persist, with other levels. Only the nearest neighbours are listed, so longer bonds may be left out.", "The remaining notes are on the crystal's structure and ground state.", "At its size, the gap in r²SCAN+rVV10 is typically 20 to 40% too narrow, by our tests, and can be under half the real one."]}, "run_times": {"this_property": ["Our DFT code, r²SCAN single point, 2 runs (8 atoms): 5 s (54 k-points) and 7 s (256 k-points) on 4 vCPUs (AMD EPYC).", "Our DFT code, r²SCAN single point with band energies, 3 runs (8 atoms): from 3 s (5×5×5 k-mesh, bands at 4 k-points) to 12 s (108 k-points, bands at 51 k-points) on 4 vCPUs (AMD EPYC), summing to 20 s.", "Our DFT code, HSE06 single point (8 atoms, 5×5×5 k-mesh): 27 s on 16 vCPUs (AMD EPYC).", "Our DFT code, r²SCAN DFPT Γ-point phonons, permittivity and Born charges with their ground state (8 atoms, 256 k-points, further k-points of its own for the field's response): 51 s on 16 vCPUs (AMD EPYC).", "pydefect, finite-size charge corrections, 51 runs: 2 to 3 s each on 4 vCPUs, summing to 1.9 min.", "Its runs, timed or not, include those on the perfect crystal, and any on an element, but not those behind its hull of competing phases."]}}